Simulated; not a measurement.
{"conductor": "NbAs (TaAs type)", "space_group": "I4_1md (109)", "shape": "a free-standing (100) film", "atoms_in_the_bare_cut's_repeat": "Nb8As8", "cover_on_the_upper_face": "H", "nominal_thickness_nm_at_r²SCAN's_lattice": 0.69, "series": ["The (100) films of NbAs (TaAs type), with H on the upper face", "Covers on the 0.69 nm (100) film of NbAs (TaAs type)"], "about": "The ballistic conductance counts the channels that are open along the current, with the atoms at rest. It's the most that this perfect periodic structure could pass, with ideal contacts, and isn't a resistivity: a real line conducts far less once it's longer than a mean free path, and roughness can scatter its surface's states most.", "method": "Plane-wave PAW DFT in VASP, in r²SCAN, PBEsol, RPBE and PBEsol+SOC, at 450 eV, with the datasets H, As and Nb_pv, about 13 Å of vacuum and no dipole correction. The structure is r²SCAN's, and in PBEsol and RPBE it's scaled evenly to that method's own bulk volume, without being relaxed again. PBEsol+SOC adds spin–orbit coupling to PBEsol's converged potential, without further self-consistency. The self-consistent run, which gives the work function, has a Gaussian smearing of 0.06 eV, and k-points that span 60 Å or more. In its fixed potential we took the bands and their slopes at 85 k-points in r²SCAN. Our own script then continued each level linearly across its cell of that mesh, found the chemical potential at 300 K, and averaged the number of open channels over the electrons' energies. The bulk's values are calculated likewise, along the same direction, with our tests' finer mesh and shorter step, which may still leave them a few per cent too high. The nominal thickness is that of a layer that holds the conductor's atoms at the bulk's mean volume for an atom. The adsorption energy is over the bare film and half of a molecule of H2, at 0 K and with no zero-point energy, so a negative one binds. 1 fΩ m² is 10⁻¹⁵ Ω m², and one quantum is 77.5 µS.", "structure_found_by": "It's a flat cut through the crystal. It keeps r²SCAN's bulk lattice along its plane, in the shortest repeat. PBEsol relaxed all its atoms, both as cut and from a shaken start with no symmetry. The shaken one ended no lower, to within 6 meV, so r²SCAN then relaxed the other. Longer repeats and other packings weren't searched, so it needn't be the lowest form, and a real film might reconstruct or break up. One H atom in each repeat was then set on the upper face at 6 places in turn, and the whole film was shaken and relaxed in PBEsol. Those ended up to 1.27 eV apart, and r²SCAN relaxed the lowest, in any symmetry that it nearly had and that cost it no energy. Other coverages, other orders and starts beneath the face weren't tried. The cover has one atom in each repeat of the bare film, or 2.4 per nm². It's perfectly ordered, so it changes the bands but scatters nothing. Its atoms lie 3.5 Å apart, in rows that are 11.8 Å apart and run at 0° to [010] and 90° to [001]. r²SCAN's relaxation has 0.1 eV of smearing, and k-points that span 40 Å or more. With those it also tried a start with parallel moments and one with mixed signs. No moment of 0.1 μB stayed that lowers the cell by 3 meV, so the final runs start with no spin. r²SCAN was also searched again with its final run's settings, from parallel and mixed moments, and the lowest settled state is taken if it's over 3 meV lower, in that method alone and with no further relaxation. Another magnetic order may be lower still. The bare film, with which it's compared, is magnetic in r²SCAN.", "tests": "Our sums gave free electrons' exact conductance within 1% in one, two and three dimensions, but they can miscount at a node or a small gap, usually upwards, unless the mesh there is very fine. Several metals' bulk conductances are within about 1% of those that a second code, our DFT code, gave by another method, and CoSi's and CuAl2's within 3%. A finer mesh moved most tested bulks' by at most about 1%. In seven films, of Cu, Ru, Mo, NiAl, MoP, CoSi and NbAs, a cutoff of 600 eV, 5 Å more vacuum, denser k-points or a finer mesh for the bands moved r²SCAN's conductance by at most 1.1%, its excess energy by 0.4% and its work function by 0.03 eV (0.7%). ", "lab_check": "The conductance hasn't been checked against measurements. The work functions missed our check, on 24 clean faces of ten elements, in films of 1.5 nm or more, against Derry, Kern and Worth's recommended values (as arXiv:1902.07811 quotes them). On average r²SCAN's were 0.28 eV (5.9%) off, PBEsol's 0.20 eV (4.2%) and RPBE's 0.41 eV (8.7%), mostly too low, where our mark was 5%. Their changes between faces were 38 to 43% off, against a mark of 35%, though about 89% had the right sign.", "doubts": ["Some of these results are doubtful; see the notes after them."], "results": {"r²SCAN": {"ballistic_conductance_along": {"[010]": {"in_quanta_of_2e2_over_h_per_nm_of_width": 2.94, "per_area_of_the_cross_section_per_fOhm_m2": 0.328, "the_bulk's_per_fOhm_m2": 0.0468, "over_the_bulk's": 7.02, "over_the_bare_film's": 0.788, "quanta_with_the_chemical_potential_shifted_by_eV": {"-0.2": 2.94, "-0.1": 2.79, "+0.1": 3.41, "+0.2": 3.06}, "percent_in_the_up_spin": 45}, "[001]": {"in_quanta_of_2e2_over_h_per_nm_of_width": 2.0, "per_area_of_the_cross_section_per_fOhm_m2": 0.224, "the_bulk's_per_fOhm_m2": 0.021, "over_the_bulk's": 10.6, "over_the_bare_film's": 1.12, "quanta_with_the_chemical_potential_shifted_by_eV": {"-0.2": 1.04, "-0.1": 1.58, "+0.1": 2.39, "+0.2": 2.03}, "percent_in_the_up_spin": 50}}, "density_of_states_at_the_chemical_potential_per_eV_and_atom_of_the_conductor": 0.488, "the_bulk's_density_of_states": 0.0445, "mean_of_the_two_faces'_work_functions_eV": 4.52, "adsorption_energy_eV_per_atom": -1.31, "moments_in_the_atoms'_spheres_muB": {"least": -0.02, "most": 0.06, "sum": 0.11}, "another_state_of_the_spins": {"from": "the relaxation's own state, so the values above are from larger starting moments", "the_cell's_energy_over_the_state_above_eV": 0.008, "moments_muB": "none", "conductance_per_area_per_fOhm_m2": {"[010]": 0.363, "[001]": 0.22}}}, "PBEsol": {"lengths_scaled_by": 0.9915, "ballistic_conductance_along": {"[010]": {"in_quanta_of_2e2_over_h_per_nm_of_width": 3.46, "per_area_of_the_cross_section_per_fOhm_m2": 0.389, "the_bulk's_per_fOhm_m2": 0.0501, "over_the_bulk's": 7.77, "over_the_bare_film's": 0.783, "quanta_with_the_chemical_potential_shifted_by_eV": {"-0.2": 3.09, "-0.1": 3.13, "+0.1": 3.47, "+0.2": 2.55}}, "[001]": {"in_quanta_of_2e2_over_h_per_nm_of_width": 2.41, "per_area_of_the_cross_section_per_fOhm_m2": 0.271, "the_bulk's_per_fOhm_m2": 0.0226, "over_the_bulk's": 12.0, "over_the_bare_film's": 1.08, "quanta_with_the_chemical_potential_shifted_by_eV": {"-0.2": 0.951, "-0.1": 1.7, "+0.1": 2.68, "+0.2": 2.09}}}, "density_of_states_at_the_chemical_potential_per_eV_and_atom_of_the_conductor": 0.755, "the_bulk's_density_of_states": 0.0483, "mean_of_the_two_faces'_work_functions_eV": 4.52, "adsorption_energy_eV_per_atom": -1.37}, "RPBE": {"lengths_scaled_by": 1.0074, "ballistic_conductance_along": {"[010]": {"in_quanta_of_2e2_over_h_per_nm_of_width": 3.49, "per_area_of_the_cross_section_per_fOhm_m2": 0.387, "the_bulk's_per_fOhm_m2": 0.0495, "over_the_bulk's": 7.81, "over_the_bare_film's": 0.826, "quanta_with_the_chemical_potential_shifted_by_eV": {"-0.2": 3.01, "-0.1": 3.18, "+0.1": 3.42, "+0.2": 2.68}}, "[001]": {"in_quanta_of_2e2_over_h_per_nm_of_width": 2.2, "per_area_of_the_cross_section_per_fOhm_m2": 0.244, "the_bulk's_per_fOhm_m2": 0.0224, "over_the_bulk's": 10.9, "over_the_bare_film's": 1.03, "quanta_with_the_chemical_potential_shifted_by_eV": {"-0.2": 0.859, "-0.1": 1.6, "+0.1": 2.47, "+0.2": 2.02}}}, "density_of_states_at_the_chemical_potential_per_eV_and_atom_of_the_conductor": 0.739, "the_bulk's_density_of_states": 0.0529, "mean_of_the_two_faces'_work_functions_eV": 4.34, "adsorption_energy_eV_per_atom": -1.1}, "PBEsol+SOC": {"lengths_scaled_by": 0.9915, "ballistic_conductance_along": {"[010]": {"in_quanta_of_2e2_over_h_per_nm_of_width": 3.28, "per_area_of_the_cross_section_per_fOhm_m2": 0.37, "the_bulk's_per_fOhm_m2": 0.0419, "over_the_bulk's": 8.82, "over_the_bare_film's": 0.801, "quanta_with_the_chemical_potential_shifted_by_eV": {"-0.2": 3.08, "-0.1": 3.12, "+0.1": 3.42, "+0.2": 2.53}}, "[001]": {"in_quanta_of_2e2_over_h_per_nm_of_width": 2.41, "per_area_of_the_cross_section_per_fOhm_m2": 0.271, "the_bulk's_per_fOhm_m2": 0.0199, "over_the_bulk's": 13.6, "over_the_bare_film's": 1.19, "quanta_with_the_chemical_potential_shifted_by_eV": {"-0.2": 0.955, "-0.1": 1.68, "+0.1": 2.62, "+0.2": 1.93}}}, "density_of_states_at_the_chemical_potential_per_eV_and_atom_of_the_conductor": 0.742, "the_bulk's_density_of_states": 0.0473}}, "agreement_on_the_conductance_per_area": {"[010]": {"range_across_methods_as_percent_of_their_mean": 17, "it_is": "above the bulk's in every method"}, "[001]": {"range_across_methods_as_percent_of_their_mean": 19, "it_is": "above the bulk's in every method"}}, "inside_the_film": {"about": "In r²SCAN. The shares of the conductance along [010] weigh each state by its projections on the atoms' spheres, which favour d orbitals.", "layers": 4, "spacings_of_the_top_layers_in_the_bulk_and_here_A": [[1.735, 1.63], [1.735, 1.819], [1.735, 1.634]], "the_cover": {"atoms_per_nm2": 2.4, "height_over_the_conductor's_highest_atom_A": 0.61, "bonds_within_1.25_times_its_shortest_A": {"Nb": [2.01, 2.1, 2.1]}, "percent_of_the_conductance": 0.1}, "percent_of_the_conductance_by_layer_from_the_top": [["Nb2As2", 25.7], ["Nb2As2", 23.4], ["Nb2As2", 22.5], ["Nb2As2", 28.3]]}, "structure_in_r²SCAN": {"repeat_A": [[3.4692, 0.0, 0.0], [0.0, 11.7848, 0.0]], "currents'_directions": {"[010]": [1.0, 0.0, 0.0], "[001]": [0.0, -1.0, 0.0]}, "atoms_A": [["As", -0.034, 9.926, 7.349], ["As", 1.701, 1.229, 7.436], ["Nb", -0.034, 3.163, 7.757], ["Nb", 1.701, 5.469, 7.69], ["As", 1.701, 3.862, 9.565], ["As", -0.034, 6.758, 9.166], ["Nb", 1.701, 8.815, 8.99], ["Nb", -0.034, 0.061, 9.048], ["As", -0.034, 9.762, 10.661], ["As", 1.701, 0.899, 10.993], ["Nb", -0.034, 2.946, 11.256], ["Nb", 1.701, 5.949, 11.135], ["As", 1.701, 4.067, 12.887], ["As", -0.034, 7.144, 12.698], ["Nb", 1.701, 9.064, 12.49], ["Nb", -0.034, -0.369, 12.489], ["H", 1.701, 10.805, 13.493]]}, "notes_on_the_results": {"doubts": ["It has moments in r²SCAN, unlike the bulk in these runs. r²SCAN tends to overestimate a metal's moments, so they may be too large or spurious.", "Only r²SCAN's values are of a state with spin, as the other methods' final runs have none, which is part of their spread.", "In r²SCAN two starts ended in different states of the spins. "]}, "run_times": ["r²SCAN relaxation of a bulk crystal, in VASP, 2 runs (4 atoms): 49 to 277 s each on 16 vCPUs (AMD EPYC).", "r²SCAN bands of a bulk crystal, in VASP (4 atoms): 8,225 s on 32 vCPUs (AMD EPYC).", "PBEsol relaxation of a bulk crystal, in VASP, 2 runs (4 atoms): 22 to 97 s each on 16 vCPUs (AMD EPYC, Intel Xeon).", "PBEsol bands of a bulk crystal, in VASP (4 atoms): 2,937 s on 32 vCPUs (AMD EPYC).", "RPBE relaxation of a bulk crystal, in VASP, 2 runs (4 atoms): 27 to 112 s each on 16 vCPUs (AMD EPYC, Intel Xeon).", "RPBE bands of a bulk crystal, in VASP (4 atoms): 5,113 s on 32 vCPUs (AMD EPYC).", "PBEsol bands with spin–orbit coupling of a bulk crystal, in VASP (4 atoms): 16,429 s on 32 vCPUs (AMD EPYC).", "PBEsol relaxation of a film, in VASP, 9 runs (16 to 17 atoms): 67 to 1,756 s each on 32 vCPUs (AMD EPYC, Intel Xeon).", "r²SCAN relaxation of a film, in VASP, 3 runs (16 to 17 atoms): 475 to 903 s each on 32 vCPUs (AMD EPYC, Intel Xeon).", "r²SCAN single point of a film, in VASP, 9 runs (16 to 17 atoms): 289 to 3,330 s each on 32 vCPUs (AMD EPYC, Intel Xeon).", "r²SCAN bands of a film, in VASP, 4 runs (16 to 17 atoms): 1,419 to 8,026 s each on 32 vCPUs (AMD EPYC, Intel Xeon).", "r²SCAN single point of a bulk crystal, in VASP (4 atoms): 173 s on 16 vCPUs (Intel Xeon).", "PBEsol bands of a film, in VASP, 2 runs (16 to 17 atoms): 578 to 668 s each on 32 vCPUs (AMD EPYC, Intel Xeon).", "PBEsol single point of a bulk crystal, in VASP (4 atoms): 72 s on 16 vCPUs (AMD EPYC).", "RPBE bands of a film, in VASP, 2 runs (16 to 17 atoms): 790 to 942 s each on 32 vCPUs (Intel Xeon).", "RPBE single point of a bulk crystal, in VASP (4 atoms): 56 s on 16 vCPUs (Intel Xeon).", "PBEsol bands with spin–orbit coupling of a film, in VASP, 2 runs (16 to 17 atoms): 3,340 to 4,945 s each on 32 vCPUs (Intel Xeon).", "PBEsol relaxation of a film, in VASP, which ended unfinished (17 atoms): 3,529 s on 32 vCPUs (AMD EPYC).", "r²SCAN relaxation of a molecule, in VASP, 2 runs (2 atoms): 26 to 31 s each on 16 vCPUs (AMD EPYC).", "r²SCAN single point of a molecule, in VASP (2 atoms): 12 s on 16 vCPUs (AMD EPYC).", "PBEsol single point of a film, in VASP (16 atoms): 174 s on 32 vCPUs (Intel Xeon).", "PBEsol relaxation of a molecule, in VASP, 2 runs (2 atoms): 6 to 11 s each on 16 vCPUs (AMD EPYC, Intel Xeon).", "PBEsol single point of a molecule, in VASP (2 atoms): 7 s on 16 vCPUs (AMD EPYC).", "RPBE single point of a film, in VASP (16 atoms): 264 s on 32 vCPUs (Intel Xeon).", "RPBE relaxation of a molecule, in VASP, 2 runs (2 atoms): 6 to 25 s each on 16 vCPUs (AMD EPYC).", "RPBE single point of a molecule, in VASP (2 atoms): 8 s on 16 vCPUs (AMD EPYC)."]}